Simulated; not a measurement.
{"formula": "PbCrO4", "space_group": "P2_1/c", "property": "refractive index and optical absorption", "method": {"name": "r²SCAN by independent particles, moved to HSE06's gap, without excitons, local fields, phonons or spin–orbit coupling", "program": "dft", "known_error": "In our tests on 54 crystals with direct gaps over 1.2 eV, it missed the refractive index measured below the gap by 3% on average, while Abbe numbers were about a quarter too high, and absorption near the edge was often only half the measured."}, "notes": ["If p, d or f levels of Pb form a band edge, spin–orbit coupling mixes them, which can brighten a weak or forbidden transition, though not one that parity forbids, and can shrink the spread between polarisations.", "The chromate ion also absorbs light below this gap, by an excitation within the ion, so the gap is no edge of absorption. The onsets and the Abbe number are then too high, and the index too low.", "The onsets share the error of HSE06's gap. We have no test on chromates, and in our tests on 35 oxides of other early transition metals with wide gaps, HSE06 lay 1.0 eV above the measured edge of absorption on average.", "Coordinates of k are in the reciprocal axes of the conventional cell.", "The remaining notes are on the crystal's structure and ground state.", "The gap in r²SCAN is typically 20 to 30% too narrow, by our tests."], "caution": "Some of these results are doubtful; see the notes after them.", "structure": {"cell": {"a": 6.804, "b": 7.437, "c": 8.741, "beta": 127.17}, "sites": [["Pb", "4e", 0.1803, 0.1406, 0.2825], ["Cr", "4e", 0.3206, 0.6649, 0.2013], ["O", "4e", 0.1436, 0.6556, 0.6268], ["O", "4e", 0.1937, 0.509, 0.2486], ["O", "4e", 0.3472, 0.5995, 0.0333], ["O", "4e", 0.3983, 0.2114, 0.1125]], "relaxed_in": "r²SCAN", "starting_structure": "a measured one from the Crystallography Open Database"}, "values": {"refractive_index_at_long_wavelengths": 2.33, "electronic_permittivity": 5.41, "refractive_index_at_589_nm": 2.47, "refractive_index_at_589_nm_by_polarisation": {"perpendicular to the ab plane": 2.38, "along b": 2.41, "along a": 2.63}, "birefringence_at_long_wavelengths": 0.174, "birefringence_at_589_nm": 0.243, "abbe_number": 10, "onset_of_direct_absorption_at_1_per_μm_eV": 2.94, "onset_above_band_gap_eV": 0.09, "onset_of_direct_absorption_at_10_per_μm_eV": 3.43, "direct_absorption_at_589_nm_per_μm": 0, "efficiency_of_an_ideal_solar_cell_0.5_μm_thick_by_direct_absorption_percent": 5.1}, "measured": ["The measured optical gap is 2.3 eV, at room temperature, by optical absorption, on a natural crystal, taken here to be of the form with space group P2_1/c (Bandiello et al., arXiv:1111.3765, 2011).", "The measured refractive index is 2.37, for light polarised along b, for lithium light (quoted by Fleischer et al., U.S. Geological Survey Bulletin 1627, 1984). In this crystal's measurements, a, b and c should be those of about 6.80, 7.44 and 8.73 Å. They haven't been renamed to suit the calculated cell, which may name its axes otherwise, as may the papers.", "A measured optical gap includes the effect of vibrations, which usually narrow it, by as much as 1 eV in the widest gaps. The exciton's binding lowers it too, and only some calculations include that. It can lie above a calculated one where the gap is indirect or forbidden, or where it is read from a Tauc plot, which depends on the kind of transition that is assumed.", "An index that is measured with visible or near-infrared light lies above its long-wavelength limit, and the more so the nearer the light is to the gap.", "Measured: refractive index 2.36 (crocoite, at 589 nm).", "Measured: refractive index 2.31 (crocoite).", "Measured: refractive index 2.36 (crocoite, at 589 nm, single value).", "Measured: size of the birefringence 0.37 (crocoite, single crystal).", "Measured: size of the birefringence 0.37 (chrome yellow pigment)."], "ground_state": {"method": "r²SCAN", "program": "dft", "energy_above_hull_meV_per_atom": 0, "magnetic_order": "none"}, "notes_on_the_results": {"notes": ["Every transition is moved up by 0.80 eV, which makes the least direct gap 2.94 eV, as in HSE06. The band gap in HSE06 is 2.85 eV, and without phonons nothing is absorbed between the two.", "The transition across r²SCAN's least direct gap, at a point near k = (0.48, 0.01, −0.17), is weak: its Kane energy 2|p|²/m is 1.00 eV, as a mean over polarisations. The first transition at that point whose mean Kane energy is 1 eV or more lies 0.90 eV higher.", "Some polarisation reaches 1 per μm at 2.94 eV, and at 3.29 eV all of them do, a spread of 0.35 eV. The first polarisation lies along a and the last nearly perpendicular to the ab plane, 86° apart.", "Up to 10 eV, the mean ε₂, smoothed, has peaks of 6.0 at 4.4 eV, 6.8 at 6.4 eV and 7.0 at 7.5 eV.", "Sunlight (AM1.5G) offers 2.7 mA/cm² above the band gap of 2.85 eV, of which a film 500 nm thick on a mirror, with no reflection at its front, absorbs 2.2 by direct transitions. With only the radiative loss of a perfect absorber with that gap, a film's efficiency would be 5.1%.", "Spin–orbit coupling, which is left out, narrows the least direct gap by 0.09 eV, and may move the onsets by as much."]}, "run_times": {"this_property": ["HSE06 single point with band energies (24 atoms, 36 k-points, bands at 6 k-points): 48 s on 16 vCPUs (AMD EPYC).", "r²SCAN single point with independent-particle optics, 2 runs (24 atoms, 48 k-points): 52 s (1 k-point for the optics, 55 empty bands) and 17 min (95 empty bands) on 4 vCPUs (AMD EPYC).", "Together these used 85 vCPU-minutes."]}}